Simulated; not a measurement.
{"title": "Dissociative adsorption, on bare W(110): BH₃ monomer dissociates at its bond to H", "sort": "dissociative adsorption", "process": "Steps of this sort occur in chemical vapour and atomic layer deposition. These molecules and this surface are one of many combinations that were calculated for comparison, and need not be a working process.", "equation": "BH₃ → BH₂* + H*", "notation": "A star marks what is bound to the surface. BH₃ arrives as a monomer. Such compounds can form dimers or chains, and the energies leave out what it takes to part those.", "surface": "bare W(110)", "molecules": ["BH₃, borane"], "series": [{"series": "on several surfaces: BH₃ monomer dissociates at its bond to H", "what_changes": "the surface", "here": "bare W(110)"}, {"series": "on bare W(110): BL₃ dissociates at its bond to L", "what_changes": "the ligand L", "here": "H (monomer)"}], "method": {"slab": "The slab was cut from the bulk crystal, with 4 atomic layers. The lowest 2 are held at the bulk's places. The cell has r²SCAN+rVV10's own lattice constants. For this record DFT relaxed all but the 32 held atoms of the slab's 64 (W₆₄), in a periodic cell of 10.95 by 10.95 Å at 109° (1.13 nm²) that is 25 Å high.", "dft": "Plane-wave PAW DFT in our DFT code, with a cutoff of 510 eV (around which the plane waves fade out), a 3×3 mesh of k-points centred on Γ, Gaussian smearing of 0.2 eV and a dipole correction. Each gas is one molecule in a box, at the same cutoff. Structures were converged on r²SCAN+rVV10's own forces, to 0.03 eV/Å unless a doubt says otherwise, by our optimiser, in which a learned potential only chooses the next point. Each energy is then a single point with a search for lower electronic states, magnetic ones included. The values in rev-vdW-DF2 and RPBE are such single points on r²SCAN+rVV10's structures, and not those methods' own minima or saddles. RPBE has no dispersion term, so can put a state that dispersion binds, as it does a large adsorbed molecule, far too high.", "search": "Paths were searched with the potential PET-MAD (PET-MAD-S 1.6, learned from r²SCAN without spin), with D3(BJ) added. From 6 choices of reacting atoms it relaxed 224 poses with the bonds half made, tried to climb from 32 of them to saddles, and drove the bonds from 20 other starts, and found 41 paths, repeats included. The choices were of these sorts: over one W atom; with the molecule's B brought to a W atom bonded to ten W, and its H to a W atom bonded to ten W. A second learned potential made 166 further searches for saddles and relaxed 200 poses of the adsorbed gas. The path that is given began as the second potential's proposal. 10 of the lowest paths were then tried in DFT. The record gives one that runs downhill from the gas if there is one, and otherwise the lowest, preferring those without side reactions. Each saddle has a negative curvature in DFT, and was followed down on both sides. A lower path, or another reaction altogether, may exist. Any barrier between the gas and the path's start wasn't searched for in DFT.", "zero_point_terms": "They are harmonic, from the vibrations of 6 atoms at and around the reacting bonds, with all the others held. Each is for r²SCAN+rVV10's own states, and needn't suit a method whose value is between others.", "warnings": "The optimiser's points go through the program's interface for dynamics, which can warn of a trajectory's energy whenever the search jumps to an unrelated structure. A real change of electronic state at a given structure shows against its single point, and is then listed as a doubt."}, "known_errors": ["This sort of step missed our check against measurements. Against 10 barriers from the gas to the dissociation of H₂, CH₄ and NH₃ on elemental metals, derived from experiments, r²SCAN+rVV10 was off by 0.34 eV on average (55% of their mean size), and too low in 9. Of 24 differences over 0.3 eV between those cases, r²SCAN+rVV10 had the right sign in 24, and was off by 0.26 eV (35%) on average. Most of the references are for a rigid face, where ours relaxes. That of H₂ on Ru is on the way in from the gas, where ours is a later saddle. No precursor was checked.", "In 97 random steps of this kind, searched with one potential, a second search with twice the tries found a path more than 0.1 eV lower, or one with no barrier, in 16, where barriers averaged 0.9 eV. Three slower ones hadn't ended, and neither search can find a mechanism that wasn't among its routes.", "On our structures, mostly of non-metals, VASP's single points repeated 133 of r²SCAN+rVV10's barriers to 0.008 eV on average (1% of their mean size), and 159 reaction energies to 0.012 eV (1%). A finer k-mesh moved such values by under 0.01 eV on average (under 1%), and by 0.17 eV at most.", "Energies are electronic ones, extrapolated to no smearing, with no zero-point, thermal or entropy terms and no spin–orbit coupling. They hold for this slab and coverage, and the slab's size wasn't varied for this case."], "reacting_bonds": {"site_and_mechanism": "with the molecule's B brought to a W atom bonded to ten W, and its H to a W atom bonded to ten W", "bonds_to_break": ["B65–H67"], "pairs_that_the_search_drew_together": ["B65–W52", "H67–W64"]}, "outcome": "One saddle was found on the path.", "values": [{"quantity": "barrier", "definition": "The energy of the saddle less that of the path's start.", "eV": {"r²SCAN+rVV10": 0.33, "rev-vdW-DF2": 0.39, "RPBE": 0.32}, "agreement": "The slab's 2 methods with dispersion span 0.06 eV, or 18% of r²SCAN+rVV10's value.", "zero_point_term_to_add_eV": {"r²SCAN+rVV10": -0.09}}, {"quantity": "saddle's energy from the gas", "definition": "The energy of the saddle less that of the reactants apart. It's negative where the saddle lies below the gas's level.", "eV": {"r²SCAN+rVV10": -3.11, "rev-vdW-DF2": -2.74, "RPBE": -2.29}, "agreement": "The slab's 2 methods with dispersion agree on the sign, and span 0.37 eV, or 12% of r²SCAN+rVV10's value. RPBE, without dispersion, has the same sign as r²SCAN+rVV10.", "zero_point_term_to_add_eV": {"r²SCAN+rVV10": -0.02}}, {"quantity": "reverse barrier", "definition": "The energy of the saddle less that of the path's end.", "eV": {"r²SCAN+rVV10": 0.42, "rev-vdW-DF2": 0.37, "RPBE": 0.35}, "agreement": "The slab's 2 methods with dispersion span 0.05 eV, or 12% of r²SCAN+rVV10's value.", "zero_point_term_to_add_eV": {"r²SCAN+rVV10": -0.03}}, {"quantity": "adsorption energy", "definition": "The energy of the path's start less that of the reactants apart. It's negative where the gas binds, before it reacts. Only places near the reacting sites were searched.", "eV": {"r²SCAN+rVV10": -3.45, "rev-vdW-DF2": -3.13, "RPBE": -2.6}, "agreement": "The slab's 2 methods with dispersion agree on the sign, and span 0.32 eV, or 9% of r²SCAN+rVV10's value. RPBE, without dispersion, has the same sign as r²SCAN+rVV10.", "zero_point_term_to_add_eV": {"r²SCAN+rVV10": 0.07}}, {"quantity": "reaction energy", "definition": "The energy of the path's end less that of the reactants apart. It's negative where the step releases energy. The product is the minimum in which this path ends, and may not be the lowest.", "eV": {"r²SCAN+rVV10": -3.54, "rev-vdW-DF2": -3.11, "RPBE": -2.64}, "agreement": "The slab's 2 methods with dispersion agree on the sign, and span 0.43 eV, or 12% of r²SCAN+rVV10's value. RPBE, without dispersion, has the same sign as r²SCAN+rVV10.", "zero_point_term_to_add_eV": {"r²SCAN+rVV10": 0.0}}, {"quantity": "reaction energy to the lowest product found", "definition": "The same equation's energy, to the lowest product of a separate search over sites and conformers, which a learned potential proposed and DFT relaxed. No path to that product was calculated. This case's series take this value. Its route or site, before it relaxed: with the molecule's B brought to a W atom bonded to ten W, and its H to a W atom bonded to ten W. In it B65 is bonded to H66, H68, W52, W63, W64 and W51; H67 is bonded to W60, W59 and W64.", "eV": {"r²SCAN+rVV10": -3.85, "rev-vdW-DF2": -3.37, "RPBE": -2.87}, "agreement": "The slab's 2 methods with dispersion agree on the sign, and span 0.48 eV, or 12% of r²SCAN+rVV10's value. RPBE, without dispersion, has the same sign as r²SCAN+rVV10."}], "rate_constants": {"about": "log₁₀ of rates in s⁻¹ over one saddle at one site, by harmonic transition-state theory. Each takes its method's energies, and r²SCAN+rVV10's quantum vibrations of the atoms that the zero-point terms cover, with those under 50 cm⁻¹ raised to that. The spread is that of the methods with dispersion. It isn't the whole error, since tunnelling, other paths, anharmonic motion and the other atoms' entropy are left out. None is given where a barrier is too low for the theory, or from a molecule that the method binds by under 3kT. They haven't been checked against measurements, and aren't rates of growth or etching.", "tables": [{"of": "From the path's start over the saddle. The molecule can desorb instead, so this doesn't rank gases by how readily they react.", "rates": [{"celsius": 100, "log10_per_second": {"r²SCAN+rVV10": 9.8, "rev-vdW-DF2": 9.1, "RPBE": 10.1}, "spread_in_decades": 0.7}, {"celsius": 200, "log10_per_second": {"r²SCAN+rVV10": 10.7, "rev-vdW-DF2": 10.1, "RPBE": 10.9}, "spread_in_decades": 0.6}, {"celsius": 300, "log10_per_second": {"r²SCAN+rVV10": 11.2, "rev-vdW-DF2": 10.7, "RPBE": 11.4}, "spread_in_decades": 0.5}, {"celsius": 400, "log10_per_second": {"r²SCAN+rVV10": 11.6, "rev-vdW-DF2": 11.2, "RPBE": 11.8}, "spread_in_decades": 0.4}]}, {"of": "Backwards from the path's end over the saddle.", "rates": [{"celsius": 100, "log10_per_second": {"r²SCAN+rVV10": 7.4, "rev-vdW-DF2": 8.2, "RPBE": 8.4}, "spread_in_decades": 0.8}, {"celsius": 200, "log10_per_second": {"r²SCAN+rVV10": 8.6, "rev-vdW-DF2": 9.2, "RPBE": 9.4}, "spread_in_decades": 0.6}, {"celsius": 300, "log10_per_second": {"r²SCAN+rVV10": 9.4, "rev-vdW-DF2": 9.9, "RPBE": 10.0}, "spread_in_decades": 0.5}, {"celsius": 400, "log10_per_second": {"r²SCAN+rVV10": 9.9, "rev-vdW-DF2": 10.4, "RPBE": 10.5}, "spread_in_decades": 0.5}]}]}, "states": {"about": "All of these are r²SCAN+rVV10's, unless a key names another method. An atom's number is its place in the cell, and a bonded neighbour is any atom within about 1.3 times the sum of the covalent radii, which at a saddle can be a mere contact. Energies count from the surface before the step, with any arriving gas far away. An imaginary wavenumber is from DFT's curvature along a direction that the optimiser's model gave, so its size is a lower limit. Stiff vibrations are the harmonic ones above 1300 cm⁻¹, of the atoms around the reacting bonds alone. Where a molecule has no bound empty level, its LUMO is a state of its box. A d band's centre is taken from 10 eV below the Fermi level to 5 eV above. The dipole is the whole cell's, and is positive where its positive end is on top.", "in_order": [{"state": "the surface before the step", "is": "a minimum", "bonded_neighbours_Å": {"W52": "10 W at 2.68 to 3.16", "W64": "10 W at 2.68 to 3.16"}, "bader_charges_e": {"W52": -0.06, "W64": -0.06}, "work_function_eV": 4.99, "d_band_centres_from_the_fermi_level_eV": {"W52": -0.2, "W64": -0.2}, "dipole_e_Å": 0.06}, {"state": "the arriving gas", "is": "a molecule of BH₃", "lengths_Å": {"B65–H67": 1.19}, "stiff_vibrations_per_cm": [2562, 2691, 2692], "bonded_neighbours_Å": {"B65": "H67 1.19, H68 1.19, H66 1.19", "H67": "B65 1.19"}, "bader_charges_e": {"B65": 1.94, "H67": -0.65}, "homo_lumo_gap_eV": {"r²SCAN+rVV10": 6.27}}, {"state": "the path's start", "is": "a minimum", "energy_eV": -3.45, "lengths_Å": {"B65–H67": 1.27, "B65–W52": 2.3, "H67–W64": 3.26}, "stiff_vibrations_per_cm": [1857, 2045, 2084], "bonded_neighbours_Å": {"W52": "H67 2.03, B65 2.30, 10 W at 2.71 to 3.17", "W64": "10 W at 2.67 to 3.16", "B65": "H66 1.27, H67 1.27, H68 1.30, W51 2.27, W63 2.30, W52 2.30", "H67": "B65 1.27, W52 2.03"}, "bader_charges_e": {"W52": 0.21, "W64": 0.0, "B65": 0.9, "H67": -0.58, "sum over the atoms from the gas": -0.8}, "work_function_eV": 4.86, "dipole_e_Å": 0.14, "other_bonds_since_the_reactants": "W51–B65, W51–H68, W52–H67, W63–B65 and W63–H66 formed"}, {"state": "the saddle", "is": "a saddle", "energy_eV": -3.11, "lengths_Å": {"B65–H67": 1.69, "B65–W52": 2.35, "H67–W64": 2.04}, "imaginary_wavenumber_per_cm": 518, "stiff_vibrations_per_cm": [1407, 1461, 1802, 2572], "bonded_neighbours_Å": {"W52": "H67 1.89, B65 2.35, 10 W at 2.71 to 3.22", "W64": "H67 2.04, 10 W at 2.69 to 3.19", "B65": "H68 1.20, H66 1.30, W63 2.24, W52 2.35, W51 2.52", "H67": "W52 1.89, W64 2.04"}, "bader_charges_e": {"W52": 0.2, "W64": 0.14, "B65": 0.6, "H67": -0.4, "sum over the atoms from the gas": -0.93}, "work_function_eV": 4.92, "dipole_e_Å": 0.1, "other_bonds_since_the_reactants": "W51–B65, W63–B65 and W63–H66 formed"}, {"state": "the path's end", "is": "a minimum", "energy_eV": -3.54, "lengths_Å": {"B65–H67": 2.58, "B65–W52": 2.3, "H67–W64": 2.06}, "stiff_vibrations_per_cm": [1383, 1973, 2550], "bonded_neighbours_Å": {"W52": "H67 1.94, B65 2.30, 10 W at 2.69 to 3.22", "W64": "H67 2.06, 10 W at 2.71 to 3.18", "B65": "H68 1.20, H66 1.28, W63 2.16, W52 2.30, W51 2.58", "H67": "W49 1.93, W52 1.94, W64 2.06"}, "bader_charges_e": {"W52": 0.28, "W64": 0.19, "B65": 0.41, "H67": -0.47, "sum over the atoms from the gas": -1.19}, "work_function_eV": 4.9, "dipole_e_Å": 0.11, "other_bonds_since_the_reactants": "W49–H67, W51–B65, W52–H67, W63–B65 and W63–H66 formed"}]}, "structures": {"about": "Positions in Å of the reacting groups and the atoms that hold them, with the vacuum along +z. The slab is periodic in its plane, so two bonded atoms may be printed a cell apart. The minima and saddles are r²SCAN+rVV10's.", "the path's start": "W49 3.64 5.17 12.64; W51 5.53 -0.04 12.68; W52 4.55 2.60 12.68; W63 2.72 0.01 12.68; W64 1.78 2.61 12.63; B65 4.16 0.93 14.22; H66 3.10 0.39 14.64; H67 4.31 2.12 14.64; H68 5.18 0.21 14.58", "the saddle": "W49 3.64 5.19 12.64; W51 5.46 0.03 12.70; W52 4.58 2.60 12.67; W63 2.73 -0.03 12.66; W64 1.83 2.62 12.70; B65 3.81 1.08 14.29; H66 2.66 0.49 14.47; H67 3.33 2.69 14.08; H68 4.19 1.23 15.41", "the path's end": "W49 3.64 5.20 12.65; W51 5.48 0.02 12.67; W52 4.59 2.61 12.69; W63 2.73 -0.02 12.68; W64 1.83 2.59 12.69; B65 3.73 1.13 14.22; H66 2.88 0.24 14.56; H67 3.29 3.62 13.72; H68 4.12 1.66 15.22"}, "run_times": ["search for the step's paths with the learned potential PET-MAD and D3(BJ) (68 atoms): 2,634 s on 16 vCPUs (AMD EPYC).", "first guesses at the step's saddles with the learned potential PET-MAD and D3(BJ) (68 atoms): 132 s on 16 vCPUs (Intel Xeon).", "searches for saddles and their ends with a learned potential, and not DFT, 3 runs (68 atoms): 20 to 33 s each on one shared H100.", "turning groups about their bonds, with no energies: 2 s on 4 vCPUs (Intel Xeon).", "relaxations with a learned potential, and not DFT, 2 runs (68 atoms): 16 to 32 s each on one shared H100.", "checks of the proposed structures with the learned potential PET-MAD and D3(BJ), 2 runs (68 atoms): 20 to 78 s each on 8 vCPUs (Intel Xeon).", "r²SCAN+rVV10 relaxation in our DFT code, with the learned potential PET-MAD choosing the steps, 7 runs (64 to 68 atoms): 88 to 623 s each on 16 vCPUs (AMD EPYC, Intel Xeon).", "r²SCAN+rVV10 single point in our DFT code, with a search for lower electronic states, 10 runs (64 to 68 atoms): 452 to 1,381 s each on 16 vCPUs (AMD EPYC, AMD EPYC 9755, Intel Xeon, Intel Xeon 6975P-C).", "r²SCAN+rVV10 relaxation of a molecule in our DFT code, with the learned potential PET-MAD choosing the steps (4 atoms): 14 s on 8 vCPUs (AMD EPYC).", "r²SCAN+rVV10 single point of a molecule in our DFT code, with a search for lower electronic states (4 atoms): 16 s on 8 vCPUs (AMD EPYC).", "r²SCAN+rVV10 search for saddles and their ends in our DFT code, with the learned potential PET-MAD choosing the steps (68 atoms): 6,226 s on 16 vCPUs (AMD EPYC).", "search for the lowest product with the learned potential PET-MAD and D3(BJ) (68 atoms): 258 s on 16 vCPUs (AMD EPYC).", "rev-vdW-DF2 single point in our DFT code, with a search for lower electronic states, 2 runs (64 to 68 atoms): 357 to 903 s each on 16 vCPUs (AMD EPYC, Intel Xeon).", "RPBE single point in our DFT code, with a search for lower electronic states, 2 runs (64 to 68 atoms): 319 to 514 s each on 16 vCPUs (AMD EPYC, Intel Xeon).", "rev-vdW-DF2 single point of a molecule in our DFT code, with a search for lower electronic states (4 atoms): 22 s on 8 vCPUs (AMD EPYC 9755).", "RPBE single point of a molecule in our DFT code, with a search for lower electronic states (4 atoms): 10 s on 8 vCPUs (AMD EPYC 9755).", "rev-vdW-DF2 single points on 3 structures in our DFT code, with a search for lower electronic states (68 atoms): 858 s on 16 vCPUs (AMD EPYC).", "RPBE single points on 3 structures in our DFT code, with a search for lower electronic states (68 atoms): 1,197 s on 16 vCPUs (Intel Xeon).", "r²SCAN+rVV10 force constants by finite differences in our DFT code, 4 runs (64 to 68 atoms): 319 to 2,115 s each on 16 vCPUs (AMD EPYC, Intel Xeon).", "r²SCAN+rVV10 force constants by finite differences in our DFT code (4 atoms): 91 s on 8 vCPUs (AMD EPYC 9755)."]}